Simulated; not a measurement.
{"formula": "ZnMoO4", "space_group": "P2_1/c", "property": "infrared spectrum", "method": {"name": "r²SCAN, from the harmonic vibrations at Γ and the Born charges", "program": "dft", "known_error": "In our tests of r²SCAN on 200 measured infrared and Raman lines of 41 crystals, half of the frequencies were within 1.6% and nine in ten within 7%, soft ones worst, but no intensity was compared with a measurement."}, "notes": ["By symmetry, the optical modes are 18Ag + 18Bg, seen in Raman spectra alone; and 17Au + 16Bu, seen in infrared spectra alone.", "Only a few kinds of bond are examined in naming a mode's motion, so it may also stretch others.", "The lines are at their harmonic, transverse frequencies. Stability away from Γ wasn't calculated. Intensities are areas, averaged over directions and for a mole of the formula as it's written. A relative one has the largest as 100, and is null where symmetry forbids the line. Brackets give the direction of the field that is absorbed. Only the main shares of the kinetic energy are given.", "The remaining notes are on the crystal's structure and ground state.", "In a wide-gap oxide of Ti, V, Nb, Ta, Mo or W, the gap in r²SCAN is typically 0 to 15% below the measured edge of absorption, by our tests."], "caution": "Some of these results are doubtful; see the notes after them.", "values": {"infrared_active_lines": 33, "strongest_line_cm-1": 847, "its_intensity_km_per_mol": 907, "total_intensity_km_per_mol": 4270, "highest_polar_longitudinal_frequency_cm-1": 971, "lines": [{"frequency_cm-1": 70, "symmetry": "Ag", "relative_intensity": null, "raman_active": true, "kinetic_energy": "O 52%, Mo 45%"}, {"frequency_cm-1": 76, "symmetry": "Bg", "relative_intensity": null, "raman_active": true, "kinetic_energy": "O 51%, Mo 30%, Zn 19%"}, {"frequency_cm-1": 81, "symmetry": "Ag", "relative_intensity": null, "raman_active": true, "kinetic_energy": "Mo 44%, O 37%, Zn 19%"}, {"frequency_cm-1": 82, "symmetry": "Au (∥ b)", "relative_intensity": 0, "raman_active": false, "kinetic_energy": "Zn 36%, O 35%, Mo 30%"}, {"frequency_cm-1": 89, "symmetry": "Bu (⊥ b)", "relative_intensity": 2, "raman_active": false, "kinetic_energy": "Mo 49%, O 27%, Zn 24%"}, {"frequency_cm-1": 100, "symmetry": "Au (∥ b)", "relative_intensity": 0, "raman_active": false, "kinetic_energy": "Mo 53%, O 39%"}, {"frequency_cm-1": 102, "symmetry": "Bg", "relative_intensity": null, "raman_active": true, "kinetic_energy": "O 45%, Mo 40%"}, {"frequency_cm-1": 106, "symmetry": "Ag", "relative_intensity": null, "raman_active": true, "kinetic_energy": "Zn 44%, O 43%"}, {"frequency_cm-1": 108, "symmetry": "Bu (⊥ b)", "relative_intensity": 4, "raman_active": false, "kinetic_energy": "O 81%, Zn 17%"}, {"frequency_cm-1": 109, "symmetry": "Ag", "relative_intensity": null, "raman_active": true, "kinetic_energy": "O 47%, Zn 32%, Mo 21%"}, {"frequency_cm-1": 111, "symmetry": "Bg", "relative_intensity": null, "raman_active": true, "kinetic_energy": "O 57%, Mo 23%, Zn 20%"}, {"frequency_cm-1": 123, "symmetry": "Bg", "relative_intensity": null, "raman_active": true, "kinetic_energy": "O 40%, Zn 39%, Mo 22%"}, {"frequency_cm-1": 131, "symmetry": "Au (∥ b)", "relative_intensity": 6, "raman_active": false, "kinetic_energy": "Zn 57%, O 36%"}, {"frequency_cm-1": 138, "symmetry": "Au (∥ b)", "relative_intensity": 0, "raman_active": false, "kinetic_energy": "Zn 47%, O 34%, Mo 19%"}, {"frequency_cm-1": 139, "symmetry": "Ag", "relative_intensity": null, "raman_active": true, "kinetic_energy": "Zn 36%, Mo 35%, O 29%"}, {"frequency_cm-1": 155, "symmetry": "Bg", "relative_intensity": null, "raman_active": true, "kinetic_energy": "Zn 42%, O 30%, Mo 28%"}, {"frequency_cm-1": 167, "symmetry": "Bu (⊥ b)", "relative_intensity": 5, "raman_active": false, "kinetic_energy": "O 62%, Zn 27%"}, {"frequency_cm-1": 172, "symmetry": "Bu (⊥ b)", "relative_intensity": 9, "raman_active": false, "kinetic_energy": "Zn 53%, O 28%, Mo 19%"}, {"frequency_cm-1": 173, "symmetry": "Au (∥ b)", "relative_intensity": 1, "raman_active": false, "kinetic_energy": "O 71%, Zn 16%"}, {"frequency_cm-1": 179, "symmetry": "Ag", "relative_intensity": null, "raman_active": true, "kinetic_energy": "O 50%, Zn 44%"}, {"frequency_cm-1": 193, "symmetry": "Bg", "relative_intensity": null, "raman_active": true, "kinetic_energy": "Zn 60%, O 25%"}, {"frequency_cm-1": 202, "symmetry": "Au (∥ b)", "relative_intensity": 6, "raman_active": false, "kinetic_energy": "O 46%, Zn 43%"}, {"frequency_cm-1": 204, "symmetry": "Bg", "relative_intensity": null, "raman_active": true, "kinetic_energy": "Zn 46%, O 35%, Mo 19%"}, {"frequency_cm-1": 204, "symmetry": "Ag", "relative_intensity": null, "raman_active": true, "kinetic_energy": "Zn 64%, O 21%, Mo 15%"}, {"frequency_cm-1": 210, "symmetry": "Bu (⊥ b)", "relative_intensity": 0, "raman_active": false, "kinetic_energy": "O 47%, Zn 40%"}, {"frequency_cm-1": 210, "symmetry": "Bg", "relative_intensity": null, "raman_active": true, "kinetic_energy": "O 79%"}, {"frequency_cm-1": 225, "symmetry": "Ag", "relative_intensity": null, "raman_active": true, "kinetic_energy": "O 73%, Zn 22%"}, {"frequency_cm-1": 226, "symmetry": "Au (∥ b)", "relative_intensity": 0, "raman_active": false, "kinetic_energy": "O 86%"}, {"frequency_cm-1": 230, "symmetry": "Bu (⊥ b)", "relative_intensity": 2, "raman_active": false, "kinetic_energy": "O 76%, Zn 19%"}, {"frequency_cm-1": 251, "symmetry": "Au (∥ b)", "relative_intensity": 11, "raman_active": false, "kinetic_energy": "O 65%, Zn 26%"}, {"frequency_cm-1": 252, "symmetry": "Ag", "relative_intensity": null, "raman_active": true, "kinetic_energy": "O 64%, Mo 20%, Zn 16%"}, {"frequency_cm-1": 268, "symmetry": "Bu (⊥ b)", "relative_intensity": 7, "raman_active": false, "kinetic_energy": "O 56%, Zn 35%"}, {"frequency_cm-1": 279, "symmetry": "Bg", "relative_intensity": null, "raman_active": true, "kinetic_energy": "O 56%, Mo 25%, Zn 19%"}, {"frequency_cm-1": 281, "symmetry": "Au (∥ b)", "relative_intensity": 2, "raman_active": false, "kinetic_energy": "O 71%, Mo 23%"}, {"frequency_cm-1": 292, "symmetry": "Bg", "relative_intensity": null, "raman_active": true, "kinetic_energy": "O 87%"}, {"frequency_cm-1": 312, "symmetry": "Ag", "relative_intensity": null, "raman_active": true, "kinetic_energy": "O 87%"}, {"frequency_cm-1": 312, "symmetry": "Bu (⊥ b)", "relative_intensity": 3, "raman_active": false, "kinetic_energy": "O 82%, Mo 18%"}, {"frequency_cm-1": 327, "symmetry": "Au (∥ b)", "relative_intensity": 0, "raman_active": false, "kinetic_energy": "O 83%"}, {"frequency_cm-1": 331, "symmetry": "Bg", "relative_intensity": null, "raman_active": true, "kinetic_energy": "O 93%"}, {"frequency_cm-1": 336, "symmetry": "Ag", "relative_intensity": null, "raman_active": true, "kinetic_energy": "O 94%"}, {"frequency_cm-1": 341, "symmetry": "Bu (⊥ b)", "relative_intensity": 2, "raman_active": false, "kinetic_energy": "O 87%"}, {"frequency_cm-1": 349, "symmetry": "Au (∥ b)", "relative_intensity": 4, "raman_active": false, "kinetic_energy": "O 87%"}, {"frequency_cm-1": 350, "symmetry": "Bu (⊥ b)", "relative_intensity": 3, "raman_active": false, "kinetic_energy": "O 80%, Mo 15%"}, {"frequency_cm-1": 352, "symmetry": "Bg", "relative_intensity": null, "raman_active": true, "kinetic_energy": "O 85%"}, {"frequency_cm-1": 359, "symmetry": "Ag", "relative_intensity": null, "raman_active": true, "kinetic_energy": "O 82%"}, {"frequency_cm-1": 368, "symmetry": "Bu (⊥ b)", "relative_intensity": 6, "raman_active": false, "kinetic_energy": "O 86%"}, {"frequency_cm-1": 371, "symmetry": "Au (∥ b)", "relative_intensity": 0, "raman_active": false, "kinetic_energy": "O 84%"}, {"frequency_cm-1": 394, "symmetry": "Ag", "relative_intensity": null, "raman_active": true, "kinetic_energy": "O 92%"}, {"frequency_cm-1": 402, "symmetry": "Bg", "relative_intensity": null, "raman_active": true, "kinetic_energy": "O 87%"}, {"frequency_cm-1": 424, "symmetry": "Ag", "relative_intensity": null, "raman_active": true, "kinetic_energy": "O 83%"}, {"frequency_cm-1": 431, "symmetry": "Bu (⊥ b)", "relative_intensity": 24, "raman_active": false, "kinetic_energy": "O 89%"}, {"frequency_cm-1": 436, "symmetry": "Au (∥ b)", "relative_intensity": 1, "raman_active": false, "kinetic_energy": "O 94%"}, {"frequency_cm-1": 436, "symmetry": "Bg", "relative_intensity": null, "raman_active": true, "kinetic_energy": "O 86%"}, {"frequency_cm-1": 711, "symmetry": "Bu (⊥ b)", "relative_intensity": 42, "raman_active": false, "kinetic_energy": "O 79%, Mo 21%", "motion": "stretches Mo–O"}, {"frequency_cm-1": 736, "symmetry": "Au (∥ b)", "relative_intensity": 78, "raman_active": false, "kinetic_energy": "O 80%, Mo 20%", "motion": "stretches Mo–O"}, {"frequency_cm-1": 814, "symmetry": "Ag", "relative_intensity": null, "raman_active": true, "kinetic_energy": "O 82%, Mo 18%", "motion": "stretches Mo–O"}, {"frequency_cm-1": 822, "symmetry": "Ag", "relative_intensity": null, "raman_active": true, "kinetic_energy": "O 83%, Mo 16%", "motion": "stretches Mo–O"}, {"frequency_cm-1": 828, "symmetry": "Bg", "relative_intensity": null, "raman_active": true, "kinetic_energy": "O 82%, Mo 18%", "motion": "stretches Mo–O"}, {"frequency_cm-1": 837, "symmetry": "Ag", "relative_intensity": null, "raman_active": true, "kinetic_energy": "O 80%, Mo 20%", "motion": "stretches Mo–O"}, {"frequency_cm-1": 846, "symmetry": "Bg", "relative_intensity": null, "raman_active": true, "kinetic_energy": "O 80%, Mo 19%", "motion": "stretches Mo–O"}, {"frequency_cm-1": 847, "symmetry": "Bu (⊥ b)", "relative_intensity": 100, "raman_active": false, "kinetic_energy": "O 81%, Mo 19%", "motion": "stretches Mo–O"}, {"frequency_cm-1": 850, "symmetry": "Au (∥ b)", "relative_intensity": 56, "raman_active": false, "kinetic_energy": "O 79%, Mo 21%", "motion": "stretches Mo–O"}, {"frequency_cm-1": 886, "symmetry": "Bu (⊥ b)", "relative_intensity": 86, "raman_active": false, "kinetic_energy": "O 84%, Mo 16%", "motion": "stretches Mo–O"}, {"frequency_cm-1": 910, "symmetry": "Au (∥ b)", "relative_intensity": 7, "raman_active": false, "kinetic_energy": "O 85%", "motion": "stretches Mo–O"}, {"frequency_cm-1": 933, "symmetry": "Bu (⊥ b)", "relative_intensity": 3, "raman_active": false, "kinetic_energy": "O 99%", "motion": "stretches Mo–O"}, {"frequency_cm-1": 936, "symmetry": "Bg", "relative_intensity": null, "raman_active": true, "kinetic_energy": "O 99%", "motion": "stretches Mo–O"}, {"frequency_cm-1": 940, "symmetry": "Au (∥ b)", "relative_intensity": 0, "raman_active": false, "kinetic_energy": "O 95%", "motion": "stretches Mo–O"}, {"frequency_cm-1": 943, "symmetry": "Ag", "relative_intensity": null, "raman_active": true, "kinetic_energy": "O 100%", "motion": "stretches Mo–O"}, {"frequency_cm-1": 949, "symmetry": "Bg", "relative_intensity": null, "raman_active": true, "kinetic_energy": "O 83%, Mo 17%", "motion": "stretches Mo–O"}]}, "structure": {"cell": {"a": 5.243, "b": 8.404, "c": 8.27, "beta": 113.31}, "sites": [["Zn", "4e", 0.0808, 0.0358, 0.3351], ["Mo", "4e", 0.3553, 0.6967, 0.5675], ["O", "4e", 0.124, 0.6359, 0.0135], ["O", "4e", 0.251, 0.5705, 0.3807], ["O", "4e", 0.3197, 0.5979, 0.7446], ["O", "4e", 0.305, 0.23, 0.3696]], "relaxed_in": "r²SCAN", "starting_structure": "a calculated one from the Alexandria database"}, "ground_state": {"method": "r²SCAN", "program": "dft", "energy_above_hull_meV_per_atom": 0, "magnetic_order": "none"}, "notes_on_the_results": {"notes": ["The second strongest line, at 886 cm⁻¹, is 86% as strong as the strongest, so a small error could make them change places.", "The Born charges, as means over directions and each element's atoms, are 2.73 for Zn, 4.30 for Mo and −1.76 for O. A line's dipole needn't follow from the mean Born charges, since their principal values run from −3.74 to −0.63 for O.", "The remaining notes are on the crystal's structure and ground state.", "The crystal's relaxation moved far from the starting structure."]}, "run_times": {"this_property": ["r²SCAN DFPT Γ-point phonons, permittivity and Born charges with their ground state (24 atoms, 36 k-points, further k-points of its own for the field's response): 46 s on 16 vCPUs (Intel Xeon)."]}}